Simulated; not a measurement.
{"material": "amorphous Hf₀.₇Al₀.₃O₁.₈₅ on monolayer WSe₂", "family": "amorphous insulators on monolayer channels", "design": {"channel": "WSe2", "host": "Hf", "guest": "Al", "share": 0.3, "nitrogen": 0}, "what": "one cell of amorphous Hf₀.₇Al₀.₃O₁.₈₅", "formula": "Al12Hf28O74", "method": "Quenched from the melt with the learned potential PET-MAD, which also gave the vibrations, and relaxed with its cell in r²SCAN (our DFT code). The gap with vibrations is from one snapshot, so its difference from the gap at rest is noisy. A gap is at Γ. It passes over one filled level for every 20 anions, and up to as many empty ones that are spread over fewer than ten atoms. The optical permittivity is from r²SCAN in VASP.", "check_against_measurements": {"summary": "This method failed its check, against 20 barriers for holes by photoemission on MoS₂ and WS₂ of one or more layers. A change of insulator was 1.31 eV off (root mean square), where 0.5 was allowed and predicting no change gives 1.28. The values were 1.0 eV off, and the worst, one each of TiO₂ and ZnO, 2.5 eV. Three changes of channel on silica were 0.95 eV off, against 0.57. Six conduction edges by internal photoemission were from 0.4 eV too low to 1.4 eV too high. These figures are from before hydrogen was tethered to the anions in the melt. The channel's gap, which the barrier for electrons subtracts, is unchecked, as are the density, the permittivity and the bonds.", "properties": {}}, "caveats": ["By our own rule, a cell is partly crystallised if its cations' strongest Bragg peak is over half a perfect crystal's. Glassy ones have 0.15 to 0.4 of it, and some lie between.", "The hybrid's gaps of these glasses can miss those of real films by about 2 eV either way. Silica's is 9.9 eV against a measured 8.9 (Afanas'ev and Stesmans, 2000)."], "quench_ps": 13.8, "partly_crystallised": false, "density_g_cm3": 7.377, "optical_permittivity_zz": 3.629, "gap_ev": {"r2scan": 4.554, "hse06": 5.619, "dielectric_dependent_pbe0": 6.608, "dielectric_dependent_pbe0_with_vibrations": 6.356}, "cations": {"Al": {"anions_around": 4.667, "median_bond_angstrom": 1.821}, "Hf": {"anions_around": 6.143, "median_bond_angstrom": 2.101}}, "largest_force_left_ev_angstrom": 0.032, "structure_from_learned_potential": {"lattice_angstrom": [[11.328, 0.0, 0.0], [0.0, 11.328, 0.0], [0.0, 0.0, 11.328]], "sites_fractional": [["O", 0.1511, 0.259, 0.7849], ["Al", 0.4042, 0.114, 0.6431], ["O", 0.3275, 0.2748, 0.9456], ["O", 0.6177, 0.0397, 0.1487], ["Hf", 0.0448, 0.8204, 0.8235], ["O", 0.5589, 0.3338, 0.0868], ["Hf", 0.0308, 0.3477, 0.6697], ["O", 0.6948, 0.3704, 0.832], ["Hf", 0.3728, 0.5567, 0.1942], ["O", 0.3424, 0.9736, 0.3331], ["O", 0.4767, 0.4258, 0.3043], ["Hf", 0.5244, 0.5224, 0.4559], ["O", 0.6553, 0.206, 0.6343], ["Hf", 0.7813, 0.103, 0.6978], ["O", 0.5679, 0.5206, 0.631], ["O", 0.0372, 0.3069, 0.2768], ["Hf", 0.7026, 0.8027, 0.3435], ["Hf", 0.6445, 0.3685, 0.2585], ["O", 0.7848, 0.6274, 0.632], ["Hf", 0.9177, 0.5933, 0.7501], ["O", 0.8863, 0.783, 0.7549], ["O", 0.3047, 0.9642, 0.0784], ["O", 0.9208, 0.0966, 0.3276], ["O", 0.4753, 0.7168, 0.9051], ["O", 0.4674, 0.8172, 0.1121], ["Hf", 0.849, 0.7206, 0.0574], ["O", 0.7027, 0.7432, 0.1635], ["O", 0.7378, 0.4888, 0.173], ["Hf", 0.1229, 0.5866, 0.0281], ["O", 0.462, 0.9643, 0.6432], ["O", 0.2622, 0.0613, 0.6708], ["Hf", 0.5735, 0.347, 0.6919], ["O", 0.6473, 0.8406, 0.953], ["O", 0.8262, 0.3781, 0.0137], ["O", 0.9371, 0.5017, 0.3424], ["O", 0.6, 0.2041, 0.3282], ["O", 0.1741, 0.7887, 0.3352], ["Al", 0.5861, 0.7178, 0.046], ["Hf", 0.7438, 0.8054, 0.6459], ["O", 0.0566, 0.0187, 0.0454], ["O", 0.4599, 0.4555, 0.8173], ["Hf", 0.0337, 0.6587, 0.3038], ["Hf", 0.9129, 0.4121, 0.1817], ["O", 0.1269, 0.0144, 0.4772], ["Al", 0.18, 0.3314, 0.2141], ["Al", 0.9436, 0.0698, 0.9473], ["Hf", 0.0698, 0.1677, 0.3841], ["O", 0.5796, 0.7545, 0.6959], ["O", 0.9685, 0.658, 0.9246], ["O", 0.4685, 0.3542, 0.515], ["O", 0.4104, 0.1637, 0.19], ["Al", 0.8566, 0.3132, 0.8715], ["O", 0.546, 0.9062, 0.3505], ["O", 0.7999, 0.2814, 0.2438], ["Hf", 0.6999, 0.0029, 0.9946], ["Al", 0.4086, 0.2787, 0.0814], ["O", 0.3896, 0.6285, 0.3698], ["O", 0.9064, 0.0254, 0.609], ["O", 0.1565, 0.624, 0.4803], ["Al", 0.2729, 0.7143, 0.433], ["Al", 0.2974, 0.9037, 0.6697], ["O", 0.7283, 0.8822, 0.4983], ["Hf", 0.8178, 0.5563, 0.4664], ["Hf", 0.3046, 0.367, 0.7905], ["O", 0.1242, 0.0228, 0.2556], ["O", 0.141, 0.8739, 0.6819], ["O", 0.6868, 0.4358, 0.4221], ["O", 0.9784, 0.7933, 0.1926], ["O", 0.1544, 0.7722, 0.9578], ["O", 0.427, 0.1115, 0.4882], ["O", 0.9555, 0.4327, 0.8208], ["O", 0.8717, 0.8933, 0.0082], ["Hf", 0.4214, 0.2459, 0.3749], ["Al", 0.1872, 0.0557, 0.115], ["O", 0.8894, 0.2463, 0.7257], ["O", 0.0573, 0.216, 0.5533], ["O", 0.1954, 0.4369, 0.6573], ["O", 0.9767, 0.2236, 0.9446], ["O", 0.8368, 0.089, 0.1022], ["Hf", 0.0764, 0.0481, 0.6507], ["O", 0.7154, 0.6233, 0.9644], ["Al", 0.1973, 0.9361, 0.366], ["Al", 0.4409, 0.949, 0.4632], ["O", 0.6465, 0.6508, 0.4268], ["Hf", 0.6675, 0.4566, 0.0011], ["O", 0.0167, 0.001, 0.8212], ["Hf", 0.9513, 0.9664, 0.1865], ["O", 0.3267, 0.8418, 0.5169], ["O", 0.6932, 0.9503, 0.7391], ["O", 0.9461, 0.4851, 0.5919], ["O", 0.1845, 0.2081, 0.1098], ["Hf", 0.4735, 0.6224, 0.75], ["O", 0.7922, 0.9356, 0.2685], ["O", 0.1742, 0.5759, 0.218], ["Hf", 0.455, 0.9791, 0.1937], ["O", 0.1944, 0.4676, 0.9072], ["O", 0.0794, 0.6534, 0.7236], ["O", 0.4248, 0.2462, 0.7195], ["O", 0.3284, 0.639, 0.6621], ["Hf", 0.5342, 0.8953, 0.8133], ["O", 0.3158, 0.3927, 0.1529], ["O", 0.3472, 0.8725, 0.8181], ["Al", 0.1827, 0.5891, 0.6275], ["O", 0.0778, 0.4105, 0.0901], ["O", 0.9586, 0.5912, 0.1361], ["Hf", 0.7467, 0.1118, 0.2618], ["O", 0.2982, 0.6396, 0.0524], ["O", 0.523, 0.5764, 0.1009], ["O", 0.2425, 0.2585, 0.3479], ["Hf", 0.1329, 0.2971, 0.9626], ["O", 0.5487, 0.0413, 0.908], ["O", 0.798, 0.1061, 0.8805], ["Hf", 0.3285, 0.8039, 0.9868], ["O", 0.8726, 0.71, 0.3934]]}, "structure_after_r2scan": {"lattice_angstrom": [[11.209, 0.176, -0.363], [0.176, 11.547, -0.189], [-0.363, -0.189, 11.332]], "sites_fractional": [["O", 0.145, 0.2612, 0.7826], ["Al", 0.4061, 0.1196, 0.6388], ["O", 0.33, 0.2715, 0.9462], ["O", 0.6169, 0.0324, 0.1503], ["Hf", 0.0585, 0.8322, 0.7973], ["O", 0.5585, 0.3339, 0.0891], ["Hf", 0.0215, 0.3443, 0.6695], ["O", 0.6883, 0.3744, 0.8346], ["Hf", 0.3687, 0.554, 0.2002], ["O", 0.3439, 0.9695, 0.3274], ["O", 0.4797, 0.4275, 0.3078], ["Hf", 0.5339, 0.5286, 0.4592], ["O", 0.6387, 0.1982, 0.6443], ["Hf", 0.7764, 0.099, 0.698], ["O", 0.5662, 0.5273, 0.637], ["O", 0.0407, 0.3004, 0.2699], ["Hf", 0.7126, 0.8049, 0.3471], ["Hf", 0.6482, 0.3681, 0.2621], ["O", 0.7886, 0.6225, 0.6377], ["Hf", 0.9286, 0.5976, 0.7566], ["O", 0.8901, 0.7843, 0.7611], ["O", 0.3056, 0.9658, 0.0705], ["O", 0.9298, 0.0978, 0.3247], ["O", 0.4595, 0.6922, 0.9109], ["O", 0.4656, 0.8137, 0.117], ["Hf", 0.8463, 0.7125, 0.0649], ["O", 0.7029, 0.7401, 0.1688], ["O", 0.734, 0.485, 0.1791], ["Hf", 0.1152, 0.5744, 0.0385], ["O", 0.4661, 0.9724, 0.6375], ["O", 0.2669, 0.067, 0.6716], ["Hf", 0.5637, 0.3507, 0.6884], ["O", 0.6224, 0.845, 0.9565], ["O", 0.8256, 0.3844, 0.0143], ["O", 0.9409, 0.4981, 0.3466], ["O", 0.6093, 0.2093, 0.3354], ["O", 0.1755, 0.7815, 0.3472], ["Al", 0.579, 0.7133, 0.0492], ["Hf", 0.7358, 0.7947, 0.6533], ["O", 0.044, 0.0155, 0.0401], ["O", 0.4486, 0.4632, 0.805], ["Hf", 0.0378, 0.6551, 0.3107], ["Hf", 0.9122, 0.4074, 0.1855], ["O", 0.1356, 0.0172, 0.4707], ["Al", 0.1831, 0.3249, 0.2133], ["Al", 0.9574, 0.0823, 0.9274], ["Hf", 0.0812, 0.1666, 0.3776], ["O", 0.5709, 0.7548, 0.7033], ["O", 0.9697, 0.6475, 0.9354], ["O", 0.4801, 0.3595, 0.515], ["O", 0.4168, 0.165, 0.1943], ["Al", 0.8515, 0.3269, 0.868], ["O", 0.5546, 0.9122, 0.3551], ["O", 0.802, 0.2794, 0.2442], ["Hf", 0.7035, 0.0013, 0.9981], ["Al", 0.4114, 0.275, 0.0863], ["O", 0.3891, 0.6262, 0.3774], ["O", 0.9032, 0.0403, 0.5998], ["O", 0.1458, 0.6186, 0.4721], ["Al", 0.276, 0.7068, 0.4563], ["Al", 0.301, 0.9123, 0.6606], ["O", 0.7376, 0.8727, 0.511], ["Hf", 0.8268, 0.5592, 0.4664], ["Hf", 0.3022, 0.3668, 0.7962], ["O", 0.1269, 0.0128, 0.2487], ["O", 0.1435, 0.8812, 0.6589], ["O", 0.6966, 0.4402, 0.4276], ["O", 0.9804, 0.7875, 0.1949], ["O", 0.1546, 0.7971, 0.9393], ["O", 0.4273, 0.1155, 0.4846], ["O", 0.9505, 0.4352, 0.8182], ["O", 0.8514, 0.8817, 0.0273], ["Hf", 0.4318, 0.2474, 0.3758], ["Al", 0.1818, 0.0491, 0.1106], ["O", 0.878, 0.2497, 0.7238], ["O", 0.0545, 0.219, 0.5457], ["O", 0.1906, 0.4364, 0.6628], ["O", 0.9762, 0.2315, 0.9396], ["O", 0.8276, 0.0879, 0.1109], ["Hf", 0.0771, 0.0564, 0.6367], ["O", 0.7025, 0.6216, 0.9722], ["Al", 0.2035, 0.9273, 0.3649], ["Al", 0.4449, 0.9531, 0.4608], ["O", 0.6511, 0.655, 0.4287], ["Hf", 0.6583, 0.4582, 0.0067], ["O", 0.0303, 0.0108, 0.8081], ["Hf", 0.9477, 0.9595, 0.1822], ["O", 0.3316, 0.8498, 0.5122], ["O", 0.6968, 0.9457, 0.7397], ["O", 0.9608, 0.493, 0.5937], ["O", 0.1848, 0.2, 0.1058], ["Hf", 0.4618, 0.6301, 0.7431], ["O", 0.7995, 0.936, 0.2815], ["O", 0.1766, 0.5671, 0.2239], ["Hf", 0.4569, 0.9763, 0.194], ["O", 0.191, 0.4633, 0.9159], ["O", 0.0878, 0.6586, 0.7226], ["O", 0.4162, 0.2542, 0.712], ["O", 0.3203, 0.6434, 0.6253], ["Hf", 0.5346, 0.9106, 0.8081], ["O", 0.3139, 0.388, 0.153], ["O", 0.3541, 0.8651, 0.8055], ["Al", 0.1712, 0.5798, 0.618], ["O", 0.0768, 0.4057, 0.0921], ["O", 0.9544, 0.5832, 0.1446], ["Hf", 0.7507, 0.1113, 0.2671], ["O", 0.2806, 0.6504, 0.064], ["O", 0.5159, 0.5754, 0.1077], ["O", 0.2494, 0.2577, 0.347], ["Hf", 0.1375, 0.2975, 0.9627], ["O", 0.557, 0.0563, 0.8969], ["O", 0.8054, 0.0911, 0.8794], ["Hf", 0.3279, 0.7983, 0.9834], ["O", 0.8777, 0.7076, 0.3947]]}, "run_times": ["r²SCAN and HSE06 on the channel in our DFT code, 2 runs (3 to 12 atoms): 24 to 45 s each on 16 vCPUs (AMD EPYC, Intel Xeon).", "melt, quench and vibrations of the glass with PET-MAD, 6 runs (114 atoms): 2,317 to 2,909 s each on 4 vCPUs (AMD EPYC).", "r²SCAN relaxation of the glass in our DFT code, 6 runs (114 atoms): 196 to 564 s each on 16 vCPUs (AMD EPYC, Intel Xeon).", "levels of the glass in our DFT code, once with HSE06 and twice with dielectric-dependent PBE0, 6 runs (114 atoms): 466 to 752 s each on 16 vCPUs (AMD EPYC).", "melt and quench of the film with PET-MAD, 16 runs (143 atoms): 2,256 to 2,747 s each on 4 vCPUs (AMD EPYC).", "relaxation of the sheet on the film with PET-MAD and D3, 16 runs (179 atoms): 626 to 831 s each on 4 vCPUs (AMD EPYC).", "r²SCAN+rVV10 relaxation of the stack in our DFT code, 16 runs (179 atoms): 113 to 204 s each on 16 vCPUs (AMD EPYC, Intel Xeon)."]}